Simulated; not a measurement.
{"title": "On fluorinated bixbyite In₂O₃(111), with 3.4 F per nm², one In atom takes 1 Me₂amd in exchange for the surface's halide", "sort": "ligand exchange", "process": "A model of a step in thermal atomic layer etching. Materials and reagents are varied systematically, so this pair needn't be a known or workable etch.", "surface": "fluorinated bixbyite In₂O₃(111), with 3.4 F per nm². The reacting atom is one of the top In atoms, chosen for its bonds to F. It starts with 3 O and 3 F as neighbours, of which no F is terminal.", "notation": "Each energy is that of its equation's right side less the left, so it's negative where energy is released. What isn't in square brackets is a gas. Me₂amd is N,N'-dimethylacetamidinate.", "series": [{"series": "On fluorides and fluorinated surfaces, a metal atom takes 1 Me₂amd in exchange for the surface's halide", "what_changes": "the surface", "here": "fluorinated bixbyite In₂O₃(111), with 3.4 F per nm²"}, {"series": "On fluorinated bixbyite In₂O₃(111), with 3.4 F per nm², one In atom takes 1 of an anionic ligand in exchange for the surface's halide", "what_changes": "the ligand", "here": "Me₂amd"}, {"series": "On fluorinated bixbyite In₂O₃(111), with 3.4 F per nm², one In atom takes one Me₂amd after another", "what_changes": "their number", "here": 1}], "method": {"slab": "The slab was cut from the bulk crystal, with 3 trilayers, of which the lowest is held. Some of the top layer's O were each exchanged for two F, at places that were sought with the learned potential PET-MAD and ranked in r²SCAN+rVV10. Its back has the same ending, which is held too. For this record DFT relaxed all but the 43 held atoms of the slab's 126 (In₄₈O₆₆F₁₂), in a periodic cell of 14.32 by 14.32 Å at 120° (1.78 nm²) that is 27.5 Å high.", "dft": "Plane-wave PAW DFT in our DFT code, with a cutoff of 570 eV (around which the plane waves fade out), a 2×2 mesh of k-points shifted from Γ by 0.5 and 0.5 of a step, Gaussian smearing of 0.02 eV and a dipole correction. Each gas is one molecule in a box, at the same cutoff. Structures were converged on r²SCAN+rVV10's own forces, to 0.03 eV/Å unless a doubt says otherwise, by our optimiser, in which a learned potential only chooses the next point. Each energy is then a single point with a search for lower electronic states, magnetic ones included. The values in HSE06-D3(BJ), rev-vdW-DF2, RPBE and ωB97M-V are such single points on r²SCAN+rVV10's structures, and not those methods' own minima or saddles. RPBE has no dispersion term, so can put a state that dispersion binds, as it does a large adsorbed molecule, far too high.", "search": "Each changed surface was searched with the potential PET-MAD-S 1.6, learned from r²SCAN without spin, with D3(BJ) added, in 144 to 576 relaxations from random starts, short hot dynamics, ligands placed anew and hops of anions. Only forms in which every ligand is whole and bonded to the reacting atom, and no other metal atom has moved by over 1.6 Å, were counted. Those counts include a deeper search, from new starts and with more moves of anions, for the surface without its In atom and 3 F. The vacancy was also searched without the limit on moves, which gained 0.1 eV at most. Molecules' shapes and spins were searched with the learned potential OrbMol-v2. DFT relaxed the lowest one or few of each, and its own lowest is given. A lower form may exist."}, "known_errors": ["This sort missed our check against the temperatures at which chlorosilanes and TiCl₄ begin to etch fluoride powders, which tests only an order. Over 17 cases, the energy of an atom's whole removal from one flat face in r²SCAN+rVV10 put 28 of 38 like pairs (74%) in the measured order, where the mark was 75% and chance gives 50%. Those cases rest on seven slabs, and no other ligand or sort of surface was tested.", "A search with twice the effort and another seed led DFT to a form of one of the changed surfaces over 0.1 eV lower in 11 of 46 repeated cases (by up to 1.33 eV). Those repeats were made without any deeper search. On halides, slabs with 1.5 to 2.1 times the atoms changed 12 cases' energies by 0.076 eV on average (2.1% of their mean size), and by at most 0.22. VASP, on the same structures and where it found the same total moments, changed 26 cases' energies by 0.035 eV on average (1.3% of their mean size), and by at most 0.18. A finer k-mesh changed 24 cases' energies by 0.007 eV on average (0.2% of their mean size), and by at most 0.08.", "With two or more ligands on the atom, one search alone can miss a far lower form. ", "Molecules and crystals passed our check of the changes between like cases, against measured or tabulated enthalpies, which include the vibrations that these energies lack. r²SCAN+rVV10's mean errors, with their shares of the enthalpies' mean size, were 0.17 eV (5%) for 19 sublimations of halides, 0.10 eV (9%) for 13 gaseous dimers and adducts, 0.31 eV (33%) for 9 gas reactions that each exchange two to four F for Cl (half of it from InF₃ alone) and 0.33 eV (35%) for 4 reactions that form gaseous acetylacetonates. In the first two groups its values mostly lie above the enthalpies. On r²SCAN+rVV10's structures the four shares were 4, 8, 50 and 52% in HSE06-D3(BJ); 11, 10, 39 and 46% in rev-vdW-DF2; 43, 42, 41 and 53% in RPBE; 4, 5, 35 and 24% in ωB97M-V.", "Energies are electronic ones, extrapolated to no smearing, with no zero-point, thermal or entropy terms and no spin–orbit coupling. They hold for this slab and coverage, and the slab's size wasn't varied for this case.", "These are differences between minima. No barrier was calculated, nor any decomposition of the ligands, and each gas is the one written molecule, though some would condense or form larger ones."], "values": [{"quantity": "energy to take up the last ligand from its acid", "definition": "[the starting surface] + H(Me₂amd) → [the surface with 1 Me₂amd on its In atom and 1 F fewer] + HF", "eV": {"r²SCAN+rVV10": 0.1, "HSE06-D3(BJ)": -0.02, "rev-vdW-DF2": 0.19, "RPBE": 1.24, "ωB97M-V": 0.0}, "agreement": "The 4 methods with dispersion lie on both sides of zero, and span 0.21 eV. RPBE, without dispersion, has the same sign as r²SCAN+rVV10."}, {"quantity": "energy for the atom to leave with its ligands", "definition": "[the surface with 1 Me₂amd on its In atom and 1 F fewer] → [the surface without its In atom and 3 F] + InF₂(Me₂amd)", "eV": {"r²SCAN+rVV10": 5.78, "HSE06-D3(BJ)": 5.38, "rev-vdW-DF2": 4.65, "RPBE": 2.13, "ωB97M-V": 5.91}, "agreement": "The 4 methods with dispersion agree on the sign, and span 1.26 eV, or 22% of r²SCAN+rVV10's value. RPBE, without dispersion, has the same sign as r²SCAN+rVV10."}, {"quantity": "energy for the atom to leave as its plain halide", "definition": "[the starting surface] → [the surface without its In atom and 3 F] + InF₃", "eV": {"r²SCAN+rVV10": 6.65, "HSE06-D3(BJ)": 6.17, "rev-vdW-DF2": 5.54, "RPBE": 3.88, "ωB97M-V": 6.68}, "agreement": "The 4 methods with dispersion agree on the sign, and span 1.14 eV, or 17% of r²SCAN+rVV10's value. RPBE, without dispersion, has the same sign as r²SCAN+rVV10."}, {"quantity": "energy of the whole removal from this site", "definition": "[the starting surface] + H(Me₂amd) → [the surface without its In atom and 3 F] + InF₂(Me₂amd) + HF", "eV": {"r²SCAN+rVV10": 5.88, "HSE06-D3(BJ)": 5.36, "rev-vdW-DF2": 4.83, "RPBE": 3.37, "ωB97M-V": 5.91}, "agreement": "The 4 methods with dispersion agree on the sign, and span 1.08 eV, or 18% of r²SCAN+rVV10's value. RPBE, without dispersion, has the same sign as r²SCAN+rVV10."}], "notes": ["In the search for the surface with 1 Me₂amd on its In atom and 1 F fewer, the learned potential met a form 0.47 eV below its own lowest, in which a ligand was no longer bonded to the reacting atom, and which DFT didn't calculate. That form was passed over, so the state may be metastable."], "states": {"about": "All of these are r²SCAN+rVV10's, unless a key names another method. An atom's number is its place in the cell, and a bonded neighbour is any atom within about 1.3 times the sum of the covalent radii. A slab's gap and edges are those of the whole thin slab at its k-points, surface states and underside included, so they aren't the material's own. Those points omit Γ, so they can overstate even the slab's gap, and serve only to compare states. Where a molecule has no bound empty level, its LUMO is a state of its box. The dipole is the whole cell's, and is positive where its positive end is on top. Numbers differ from state to state. Positions are those of the reacting atom, its ligands and their bonded neighbours, or of the atoms around a vacancy, with the vacuum along +z.", "each": [{"state": "the starting surface", "formula": "In₄₈O₆₆F₁₂", "bonded_neighbours_Å": {"In102": "O85 2.11, O86 2.11, O84 2.11, F122 2.22, F123 2.22, F121 2.22"}, "bonds_that_tie_it_to_the_surface_Å": {"In102": [2.11, 2.11, 2.11, 2.22, 2.22, 2.22]}, "bader_charges_e": {"In102": 2.03}, "gap_eV": {"r²SCAN+rVV10": 1.99, "HSE06-D3(BJ)": 2.96}, "band_edges_from_the_vacuum_eV": {"r²SCAN+rVV10": {"highest_filled": -7.25, "lowest_empty": -5.26}, "HSE06-D3(BJ)": {"highest_filled": -7.94, "lowest_empty": -4.98}}, "dipole_e_Å": 0.04, "positions_Å": "O84 15.99 0.97 12.30; O85 14.33 -1.93 12.30; O86 12.65 0.96 12.30; In102 14.32 0.00 13.16; F121 14.38 1.89 14.32; F122 12.66 -0.89 14.32; F123 15.92 -0.99 14.32"}, {"state": "the surface with 1 Me₂amd on its In atom and 1 F fewer", "formula": "In₄₈C₄H₉N₂O₆₆F₁₁", "other_starts_relaxed_by_dft_lie_higher_by_eV": [0.0, 0.18, 0.23], "bonded_neighbours_Å": {"In102": "O85 2.09, O84 2.11, O86 2.12, N130 2.17, F122 2.40, F121 2.42"}, "bonds_that_tie_it_to_the_surface_Å": {"In102": [2.09, 2.11, 2.12, 2.4, 2.42]}, "ligands'_bonds_to_metal_atoms_Å": ["Me₂amd: N126–In100 2.60, N126–In109 2.36, N130–In102 2.17"], "rise_from_its_starting_place_Å": 0.13, "bader_charges_e": {"In102": 1.92, "N126": -1.25, "N130": -1.3, "sum over the ligands": -0.44}, "gap_eV": {"r²SCAN+rVV10": 1.88, "HSE06-D3(BJ)": 2.72}, "band_edges_from_the_vacuum_eV": {"r²SCAN+rVV10": {"highest_filled": -6.25, "lowest_empty": -4.37}, "HSE06-D3(BJ)": {"highest_filled": -6.82, "lowest_empty": -4.1}}, "dipole_e_Å": 0.89, "positions_Å": "O84 15.95 0.99 12.40; O85 14.34 -1.92 12.34; O86 12.71 0.96 12.40; In100 12.65 3.07 13.15; In102 14.34 -0.06 13.29; In109 16.22 2.96 13.54; F121 12.43 -1.13 14.31; F122 16.21 -1.14 14.33; N126 14.41 2.76 15.04; C127 14.29 4.06 15.73; C128 14.27 1.69 15.87; C129 14.08 1.92 17.34; N130 14.30 0.47 15.40; C131 14.25 -0.67 16.31; H132 14.56 4.85 15.04; H133 13.27 4.25 16.07; H134 14.99 4.15 16.55; H135 14.98 2.38 17.77; H136 13.87 1.01 17.89; H137 13.26 2.62 17.51; H138 13.29 -0.72 16.84; H139 14.34 -1.59 15.75; H140 15.07 -0.64 17.03"}, {"state": "H(Me₂amd)", "formula": "C₄H₁₀N₂", "other_starts_relaxed_by_dft_lie_higher_by_eV": [0.05], "bonded_neighbours_Å": {"H1": "N2 1.00"}, "bader_charges_e": {"H1": 0.39, "N6": -1.24}}, {"state": "HF", "formula": "HF", "bonded_neighbours_Å": {"H1": "F2 0.92"}, "bader_charges_e": {"H1": 0.72, "F2": -0.72}}, {"state": "the surface without its In atom and 3 F", "formula": "In₄₇O₆₆F₉", "other_starts_relaxed_by_dft_lie_higher_by_eV": [0.38, 0.4, 0.47], "bonded_neighbours_Å": {"O86": "In110 2.06, In61 2.08, In100 2.13", "O85": "In109 2.06, In59 2.08, In101 2.13", "O84": "In108 2.06, In60 2.08, In99 2.13", "F120": "In110 2.12, In101 2.21", "F121": "In109 2.12, In99 2.21", "In110": "O86 2.06, O92 2.15, O89 2.15, O117 2.16, F120 2.12", "In109": "O85 2.06, O91 2.15, O88 2.15, O119 2.16, F121 2.12", "In108": "O84 2.06, O90 2.15, O87 2.15, O118 2.16, F122 2.12"}, "gap_eV": {"r²SCAN+rVV10": 1.71, "HSE06-D3(BJ)": 2.71}, "dipole_e_Å": 0.43, "positions_Å": "O84 16.06 0.93 12.23; O85 14.26 -1.97 12.23; O86 12.65 1.04 12.23; In108 16.14 2.71 13.27; In109 15.75 -2.93 13.27; In110 11.07 0.22 13.27; F120 12.13 -1.15 14.48; F121 16.41 -1.32 14.48"}, {"state": "InF₂(Me₂amd)", "formula": "InC₄H₉N₂F₂", "bonded_neighbours_Å": {"In1": "F2 1.95, F3 1.95, N4 2.17, N8 2.17, C6 2.59"}, "bader_charges_e": {"In1": 1.93, "F2": -0.73, "F3": -0.73, "N4": -1.31, "N8": -1.31}, "homo_lumo_gap_eV": {"r²SCAN+rVV10": 3.96, "HSE06-D3(BJ)": 4.82}, "positions_Å": "In1 10.17 9.86 9.93; F2 10.99 9.36 11.63; F3 10.58 11.70 9.42; N4 10.01 8.36 8.37; C5 10.75 7.58 7.41; C6 8.69 8.27 8.52; C7 7.87 7.34 7.69; N8 8.20 9.07 9.46; C9 6.80 9.14 9.80; H10 11.81 7.80 7.51; H11 10.61 6.50 7.55; H12 10.46 7.82 6.38; H13 8.16 6.31 7.90; H14 6.81 7.45 7.89; H15 8.06 7.51 6.63; H16 6.41 8.18 10.15; H17 6.68 9.85 10.61; H18 6.18 9.48 8.97"}, {"state": "InF₃", "formula": "InF₃", "bonded_neighbours_Å": {"In1": "F4 1.92, F3 1.92, F2 1.92"}, "bader_charges_e": {"In1": 2.05, "F4": -0.68}}]}, "run_times": ["r²SCAN+rVV10 relaxation in our DFT code, with the learned potential PET-MAD choosing the steps, 13 runs (122 to 140 atoms): 87 to 266 s each on 16 vCPUs (AMD EPYC, Intel Xeon).", "r²SCAN+rVV10 single point in our DFT code, with a search for lower electronic states, 13 runs (122 to 140 atoms): 194 to 1,128 s each on 16 vCPUs (AMD EPYC, Intel Xeon).", "search for low forms with the learned potential PET-MAD and D3(BJ), 5 runs (122 to 140 atoms): 1,610 to 3,901 s each on 16 vCPUs (AMD EPYC, Intel Xeon).", "search for low forms with the learned potential PET-MAD and D3(BJ) (126 atoms): 1,986 s on 32 vCPUs (AMD EPYC).", "rev-vdW-DF2 single point in our DFT code, with a search for lower electronic states, 4 runs (122 to 140 atoms): 163 to 247 s each on 16 vCPUs (AMD EPYC).", "RPBE single point in our DFT code, with a search for lower electronic states, 4 runs (122 to 140 atoms): 143 to 221 s each on 16 vCPUs (AMD EPYC).", "HSE06-D3(BJ) single point in our DFT code, with a search for lower electronic states, 2 runs (122 to 126 atoms): 30 to 31 s each on one H200.", "ωB97M-V single point in our DFT code, with a search for lower electronic states, 2 runs (122 to 126 atoms): 99 to 112 s each on one H200.", "HSE06-D3(BJ) single point in our DFT code, with a search for lower electronic states (140 atoms): 1,899 s on 32 vCPUs (Intel Xeon).", "ωB97M-V single point in our DFT code, with a search for lower electronic states (140 atoms): 7,458 s on 32 vCPUs (AMD EPYC 9755).", "search for a molecule's low forms with the learned potential OrbMol-v2, 4 runs (2 to 18 atoms): 16 to 80 s each on 8 vCPUs (AMD EPYC).", "r²SCAN+rVV10 relaxation of a molecule in our DFT code, with the learned potential OrbMol-v2 choosing the steps, 5 runs (2 to 18 atoms): 12 to 39 s each on 16 vCPUs (AMD EPYC, Intel Xeon).", "r²SCAN+rVV10 single point of a molecule in our DFT code, with a search for lower electronic states, 4 runs (2 to 16 atoms): 32 to 47 s each on 8 vCPUs (AMD EPYC).", "rev-vdW-DF2 single point of a molecule in our DFT code, with a search for lower electronic states, 3 runs (2 to 16 atoms): 18 to 47 s each on 8 vCPUs (AMD EPYC).", "RPBE single point of a molecule in our DFT code, with a search for lower electronic states, 3 runs (2 to 16 atoms): 9 to 29 s each on 8 vCPUs (AMD EPYC).", "HSE06-D3(BJ) single point of a molecule in our DFT code, with a search for lower electronic states, 2 runs (16 to 18 atoms): 27 to 166 s each on 16 vCPUs (AMD EPYC, Intel Xeon).", "ωB97M-V single point of a molecule in our DFT code, with a search for lower electronic states, 2 runs (16 to 18 atoms): 129 to 195 s each on 16 vCPUs (AMD EPYC, Intel Xeon).", "HSE06-D3(BJ) single point of a molecule in our DFT code, with a search for lower electronic states, 2 runs (2 to 4 atoms): 19 to 23 s each on 8 vCPUs (AMD EPYC).", "ωB97M-V single point of a molecule in our DFT code, with a search for lower electronic states, 2 runs (2 to 4 atoms): 58 to 66 s each on 8 vCPUs (AMD EPYC).", "HSE06-D3(BJ) single point in our DFT code, with a search for lower electronic states (122 atoms): 34 s on one H100.", "ωB97M-V single point in our DFT code, with a search for lower electronic states (122 atoms): 114 s on one H100.", "r²SCAN+rVV10 single point of a molecule in our DFT code, with a search for lower electronic states (18 atoms): 60 s on 16 vCPUs (Intel Xeon).", "rev-vdW-DF2 single point of a molecule in our DFT code, with a search for lower electronic states (18 atoms): 74 s on 16 vCPUs (Intel Xeon).", "RPBE single point of a molecule in our DFT code, with a search for lower electronic states (18 atoms): 25 s on 16 vCPUs (Intel Xeon)."]}